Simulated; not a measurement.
{"formula": "NbMnNi6", "space_group": "P4/mmm", "property": "magnetic moments under pressure", "method": {"name": "r²SCAN, from cells of slightly less and more volume with the shape and atoms relaxed, at 0 K", "program": "dft", "known_error": "In our tests of r²SCAN on three strongly magnetic metals, the net moment's fall with pressure was within 12% of the measured one in two of them, but three times too small in YFe₂, and in 29 crystals whose d ln m/d ln V was 1 or more, another meta-GGA found no magnetic order in half, and typically differed by a factor of two in the rest."}, "notes": ["The remaining notes are on the crystal's structure and ground state.", "r²SCAN can give a metal moments that are too large, or that the real one lacks, and can choose the wrong order."], "structure": {"cell": {"a": 3.606, "c": 7.159}, "sites": [["Nb", "1a", 0, 0, 0], ["Mn", "1b", 0, 0, 0.5], ["Ni", "1c", 0.5, 0.5, 0], ["Ni", "1d", 0.5, 0.5, 0.5], ["Ni", "4i", 0, 0.5, 0.2521]], "relaxed_in": "r²SCAN", "starting_structure": "a guess, made by putting other elements into a known structure and scaling its cell"}, "values": {"log_moment_slope_with_log_volume": 0.98, "hydrostatic_bulk_modulus_GPa": 203}, "ground_state": {"method": "r²SCAN", "program": "dft", "energy_above_hull_meV_per_atom": 16, "magnetic_order": "ferromagnetic"}, "notes_on_the_results": {"notes": ["With 2% less and more volume (steps of 0.02 in ln V), and the shape and atoms relaxed, in the same magnetic order, the pressure changes by +4.25 and −3.88 GPa, which is a bulk modulus of 203 GPa. Each 1% of volume changes a by 0.33% and c by 0.33%.", "The integral of the spin density's size, which is 0.77 μB per atom, changes by −2.00% when squeezed and by +1.91% when stretched, so d ln m/d ln V is 0.98. The net moment changes by −0.074 and +0.068 μB per formula unit."]}, "run_times": {"this_property": ["r²SCAN relaxation in a fixed cell, 7 runs (8 atoms, 968 k-points, spin-polarised): from 8 s (1 step) to 28 s (3 steps) on 16 vCPUs, summing to 2.2 min."]}}